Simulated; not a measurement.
{"series": "Mg through openings in monolayer 1T-SnS₂", "what_changes": "the opening", "about": "These values are gathered from the members' own records, and the series may have further members that aren't given here. A pair of members is compared in the methods that have both. The methods disagree on it if two put it in opposite orders, each by more than any stated margin, and it's otherwise too close to tell if one is within that margin. Signs are counted likewise. A percentage is null where the mean size is within the margin. Agreement between methods doesn't show that they're right.", "quantities": [{"quantity": "the barrier for one neutral atom to pass through, from where it lands on the upper face (0 where it falls into the opening; a low one can hide a deep trap, as it leaves out the energy to get away), in eV", "methods_and_checks": ["Plane-wave PAW DFT in our DFT code, on a neutral, free-standing sheet. r²SCAN+rVV10 (in TaS₂ and NbS₂, rev-vdW-DF2) relaxed the minima and paths, which the learned potential PET-MAD-S 1.6 proposed, and the other functionals are single points at its structures. The barriers are unchecked, as we found no measured one for a metal's passage through a known opening. Against related measurements, mostly on supported sheets or bulk crystals, r²SCAN+rVV10 missed two of our marks. Taking a top under the free atom's energy plus 0.3 eV as passable, it gave 4 of 5 reported outcomes (3 of them inferred with DFT's help), but not the only one that was blocked, Au at bilayer silica. For K on graphene it gave a binding 46% (0.46 eV) stronger, and a height just over 7% lower, than those on graphite, against marks of 25% and 7%. It met our marks on 6 bond lengths in graphene's holes (1.2% off on average; 4 are EXAFS fits of N-doped carbon powders) and on adatoms' sites and magnetism (5 of 6 right, but not Co's site). The search can miss a lower path or minimum. A second one, with other random starts and twice the effort, moved 5 of 58 random cases' barriers by over 0.1 eV: one down by 0.4 eV (53%), and four up by 8 to 14%. Another learned potential led DFT to a barrier over 0.1 eV lower in 2 of 27 (by 4 to 5%), and to such a deeper minimum in 1 of 28 (by 7% of its binding). Cells about twice as large moved 10 barriers by 0.05 eV on average (1.5% of their mean, but 45% of the smallest), and their binding energies by up to 7%, though the cases that depend most on the k-mesh weren't among them. In 4 cases VASP, on the same structures, differed by up to 0.02 eV in the barrier (at most 8%) and up to 0.13 eV in the binding energy (29% of that one)."], "members": [{"member": "no defect", "note": "The finer k-mesh moved r²SCAN+rVV10's barrier from 2.97 to 3.43 eV, so it probably depends on the cell's size too.", "r²SCAN+rVV10": 3.43, "HSE06+rVV10": 3.53, "rev-vdW-DF2": 2.88, "RPBE": 2.67}, {"member": "one S vacancy in the upper face", "note": "A trap lies on the path, out of which the atom has to climb about 2.0 eV in r²SCAN+rVV10, more than the barrier from above. On the way from below the atom meets a trap, out of which it has to climb about 2.4 eV in r²SCAN+rVV10, more than the barrier from that side.", "r²SCAN+rVV10": 0.67, "HSE06+rVV10": 0.78, "rev-vdW-DF2": 0.59, "RPBE": 0.54}, {"member": "two S vacancies, one in each face and as close as they can be", "note": "A trap lies on the path, out of which the atom has to climb about 2.6 eV in r²SCAN+rVV10, more than the barrier from above. The finer k-mesh moved r²SCAN+rVV10's barrier from 1.16 to 1.41 eV, so it probably depends on the cell's size too.", "r²SCAN+rVV10": 1.41, "HSE06+rVV10": 1.54, "rev-vdW-DF2": 1.09, "RPBE": 1.04}], "agreement": {"margin": 0.1, "all methods": {"on_each_member's_sign": {"agree": 3, "disagree": 0}, "on_each_pair's_order": {"agree": 3, "disagree": 0}}, "HSE06+rVV10 against r²SCAN+rVV10": {"on_each_member's_sign": {"agree": 3, "disagree": 0}, "on_each_pair's_order": {"agree": 3, "disagree": 0}, "mean_difference": 0.113, "mean_absolute_difference_as_percent_of_the_mean_size": 6.2, "mean_absolute_difference_in_changes_between_members_as_percent_of_their_mean_size": 1.1}, "rev-vdW-DF2 against r²SCAN+rVV10": {"on_each_member's_sign": {"agree": 3, "disagree": 0}, "on_each_pair's_order": {"agree": 3, "disagree": 0}, "mean_difference": -0.317, "mean_absolute_difference_as_percent_of_the_mean_size": 17.2, "mean_absolute_difference_in_changes_between_members_as_percent_of_their_mean_size": 17.0}, "RPBE against r²SCAN+rVV10": {"on_each_member's_sign": {"agree": 3, "disagree": 0}, "on_each_pair's_order": {"agree": 3, "disagree": 0}, "mean_difference": -0.42, "mean_absolute_difference_as_percent_of_the_mean_size": 22.9, "mean_absolute_difference_in_changes_between_members_as_percent_of_their_mean_size": 22.8}}}, {"quantity": "the atom's binding energy in the deepest minimum that was found at the opening with the sheet's atoms in their places, from the free atom (positive where it binds), in eV", "methods_and_checks": ["Plane-wave PAW DFT in our DFT code, on a neutral, free-standing sheet. r²SCAN+rVV10 (in TaS₂ and NbS₂, rev-vdW-DF2) relaxed the minima and paths, which the learned potential PET-MAD-S 1.6 proposed, and the other functionals are single points at its structures. The barriers are unchecked, as we found no measured one for a metal's passage through a known opening. Against related measurements, mostly on supported sheets or bulk crystals, r²SCAN+rVV10 missed two of our marks. Taking a top under the free atom's energy plus 0.3 eV as passable, it gave 4 of 5 reported outcomes (3 of them inferred with DFT's help), but not the only one that was blocked, Au at bilayer silica. For K on graphene it gave a binding 46% (0.46 eV) stronger, and a height just over 7% lower, than those on graphite, against marks of 25% and 7%. It met our marks on 6 bond lengths in graphene's holes (1.2% off on average; 4 are EXAFS fits of N-doped carbon powders) and on adatoms' sites and magnetism (5 of 6 right, but not Co's site). The search can miss a lower path or minimum. A second one, with other random starts and twice the effort, moved 5 of 58 random cases' barriers by over 0.1 eV: one down by 0.4 eV (53%), and four up by 8 to 14%. Another learned potential led DFT to a barrier over 0.1 eV lower in 2 of 27 (by 4 to 5%), and to such a deeper minimum in 1 of 28 (by 7% of its binding). Cells about twice as large moved 10 barriers by 0.05 eV on average (1.5% of their mean, but 45% of the smallest), and their binding energies by up to 7%, though the cases that depend most on the k-mesh weren't among them. In 4 cases VASP, on the same structures, differed by up to 0.02 eV in the barrier (at most 8%) and up to 0.13 eV in the binding energy (29% of that one)."], "members": [{"member": "no defect", "note": "The finer k-mesh moved r²SCAN+rVV10's barrier from 2.97 to 3.43 eV, so it probably depends on the cell's size too.", "r²SCAN+rVV10": 2.35, "HSE06+rVV10": 2.16, "rev-vdW-DF2": 2.14, "RPBE": 1.74}, {"member": "one S vacancy in the upper face", "note": "In r²SCAN+rVV10 a minimum with an atom of the sheet out of its place lies 1.1 eV deeper.", "r²SCAN+rVV10": 3.0, "HSE06+rVV10": 2.84, "rev-vdW-DF2": 2.71, "RPBE": 2.33}, {"member": "two S vacancies, one in each face and as close as they can be", "note": "In r²SCAN+rVV10 a minimum with an atom of the sheet out of its place lies 1.47 eV deeper. The finer k-mesh moved r²SCAN+rVV10's barrier from 1.16 to 1.41 eV, so it probably depends on the cell's size too.", "r²SCAN+rVV10": 2.48, "HSE06+rVV10": 2.38, "rev-vdW-DF2": 2.12, "RPBE": 1.76}], "agreement": {"margin": 0.1, "all methods": {"on_each_member's_sign": {"agree": 3, "disagree": 0}, "on_each_pair's_order": {"agree": 2, "disagree": 0, "too_close_to_tell": 1}}, "HSE06+rVV10 against r²SCAN+rVV10": {"on_each_member's_sign": {"agree": 3, "disagree": 0}, "on_each_pair's_order": {"agree": 3, "disagree": 0}, "mean_difference": -0.15, "mean_absolute_difference_as_percent_of_the_mean_size": 5.7, "mean_absolute_difference_in_changes_between_members_as_percent_of_their_mean_size": 13.8}, "rev-vdW-DF2 against r²SCAN+rVV10": {"on_each_member's_sign": {"agree": 3, "disagree": 0}, "on_each_pair's_order": {"agree": 2, "disagree": 0, "too_close_to_tell": 1}, "mean_difference": -0.287, "mean_absolute_difference_as_percent_of_the_mean_size": 11.0, "mean_absolute_difference_in_changes_between_members_as_percent_of_their_mean_size": 23.1}, "RPBE against r²SCAN+rVV10": {"on_each_member's_sign": {"agree": 3, "disagree": 0}, "on_each_pair's_order": {"agree": 2, "disagree": 0, "too_close_to_tell": 1}, "mean_difference": -0.667, "mean_absolute_difference_as_percent_of_the_mean_size": 25.5, "mean_absolute_difference_in_changes_between_members_as_percent_of_their_mean_size": 16.9}}}]}